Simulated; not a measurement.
{"conductor": "Ru2Al3 (Os2Al3 type)", "space_group": "I4/mmm (139)", "shape": "a free-standing (001) film with both faces ending in Al that, as cut, lies 1.26 Å above the next layer, of Ru", "atoms_in_the_bare_cut's_repeat": "Al9Ru6", "nominal_thickness_nm_at_r²SCAN's_lattice": 2.14, "series": ["The (001) films of Ru2Al3 (Os2Al3 type) with both faces ending in Al that, as cut, lies 1.26 Å above the next layer, of Ru"], "about": "The ballistic conductance counts the channels that are open along the current, with the atoms at rest. It's the most that this perfect periodic structure could pass, with ideal contacts, and isn't a resistivity: a real line conducts far less once it's longer than a mean free path, and roughness can scatter its surface's states most.", "method": "Plane-wave PAW DFT in VASP, in r²SCAN, PBEsol, RPBE and PBEsol+SOC, at 450 eV, with the datasets Al and Ru_pv, about 15 Å of vacuum and no dipole correction. The structure is r²SCAN's, and in PBEsol and RPBE it's scaled evenly to that method's own bulk volume, without being relaxed again. PBEsol+SOC adds spin–orbit coupling to PBEsol's converged potential, without further self-consistency. The self-consistent run, which gives the work function, has a Gaussian smearing of 0.06 eV, and k-points that span 60 Å or more. In its fixed potential we took the bands and their slopes at 303 k-points in r²SCAN, on a mesh that is 2 times as fine near the Fermi level. Our own script then continued each level linearly across its cell of that mesh, found the chemical potential at 300 K, and averaged the number of open channels over the electrons' energies. The bulk's values are calculated likewise, along the same direction. The nominal thickness is that of a layer that holds the conductor's atoms at the bulk's mean volume for an atom. The excess energy is at 0 K, over as much of the bulk crystal as its atoms make. 1 fΩ m² is 10⁻¹⁵ Ω m², and one quantum is 77.5 µS.", "structure_found_by": "It's a flat cut through the crystal. It keeps r²SCAN's bulk lattice along its plane, in the shortest repeat. PBEsol relaxed all its atoms, both as cut and from a shaken start with no symmetry. The shaken one ended no lower, to within 6 meV, so r²SCAN then relaxed the other. Longer repeats and other packings weren't searched, so it needn't be the lowest form, and a real film might reconstruct or break up. r²SCAN's relaxation has 0.1 eV of smearing, and k-points that span 40 Å or more. With those it also tried a start with parallel moments and one with mixed signs. No moment of 0.1 μB stayed that lowers the cell by 3 meV, so the final runs start with no spin.", "tests": "Our sums gave free electrons' exact conductance within 1% in one, two and three dimensions, but they can miscount at a node or a small gap, usually upwards, unless the mesh there is very fine. Several metals' bulk conductances are within about 1% of those that a second code, our DFT code, gave by another method, and CoSi's and CuAl2's within 3%. A finer mesh moved most tested bulks' by at most about 1%. In seven films, of Cu, Ru, Mo, NiAl, MoP, CoSi and NbAs, a cutoff of 600 eV, 5 Å more vacuum, denser k-points or a finer mesh for the bands moved r²SCAN's conductance by at most 1.1%, its excess energy by 0.4% and its work function by 0.03 eV (0.7%). ", "lab_check": "The conductance hasn't been checked against measurements. The work functions missed our check, on 24 clean faces of ten elements, in films of 1.5 nm or more, against Derry, Kern and Worth's recommended values (as arXiv:1902.07811 quotes them). On average r²SCAN's were 0.28 eV (5.9%) off, PBEsol's 0.20 eV (4.2%) and RPBE's 0.41 eV (8.7%), mostly too low, where our mark was 5%. Their changes between faces were 38 to 43% off, against a mark of 35%, though about 89% had the right sign.", "results": {"r²SCAN": {"ballistic_conductance_along": {"[010]": {"in_quanta_of_2e2_over_h_per_nm_of_width": 13.4, "per_area_of_the_cross_section_per_fOhm_m2": 0.486, "the_bulk's_per_fOhm_m2": 0.488, "over_the_bulk's": 0.995, "quanta_with_the_chemical_potential_shifted_by_eV": {"-0.2": 15.0, "-0.1": 14.1, "+0.1": 12.7, "+0.2": 12.0}, "conductivity_over_the_bulk's_if_all_states_had_one_lifetime": 1.05}, "[110]": {"in_quanta_of_2e2_over_h_per_nm_of_width": 13.6, "per_area_of_the_cross_section_per_fOhm_m2": 0.494, "the_bulk's_per_fOhm_m2": 0.514, "over_the_bulk's": 0.961, "quanta_with_the_chemical_potential_shifted_by_eV": {"-0.2": 15.5, "-0.1": 14.5, "+0.1": 12.7, "+0.2": 11.9}, "conductivity_over_the_bulk's_if_all_states_had_one_lifetime": 1.05}}, "density_of_states_at_the_chemical_potential_per_eV_and_atom_of_the_conductor": 0.206, "the_bulk's_density_of_states": 0.234, "work_function_eV": 3.29, "excess_energy_eV_per_atom": 0.108, "excess_energy_per_nominal_surface_J_m2": 1.37}, "PBEsol": {"lengths_scaled_by": 0.9988, "ballistic_conductance_along": {"[010]": {"in_quanta_of_2e2_over_h_per_nm_of_width": 13.5, "per_area_of_the_cross_section_per_fOhm_m2": 0.488, "the_bulk's_per_fOhm_m2": 0.493, "over_the_bulk's": 0.991, "quanta_with_the_chemical_potential_shifted_by_eV": {"-0.2": 15.8, "-0.1": 14.4, "+0.1": 12.7, "+0.2": 12.0}, "conductivity_over_the_bulk's_if_all_states_had_one_lifetime": 1.04}, "[110]": {"in_quanta_of_2e2_over_h_per_nm_of_width": 13.7, "per_area_of_the_cross_section_per_fOhm_m2": 0.495, "the_bulk's_per_fOhm_m2": 0.518, "over_the_bulk's": 0.957, "quanta_with_the_chemical_potential_shifted_by_eV": {"-0.2": 16.3, "-0.1": 14.8, "+0.1": 12.7, "+0.2": 11.8}, "conductivity_over_the_bulk's_if_all_states_had_one_lifetime": 1.04}}, "density_of_states_at_the_chemical_potential_per_eV_and_atom_of_the_conductor": 0.221, "the_bulk's_density_of_states": 0.255, "work_function_eV": 3.35, "excess_energy_eV_per_atom": 0.112, "excess_energy_per_nominal_surface_J_m2": 1.43}, "RPBE": {"lengths_scaled_by": 1.0128, "ballistic_conductance_along": {"[010]": {"in_quanta_of_2e2_over_h_per_nm_of_width": 13.3, "per_area_of_the_cross_section_per_fOhm_m2": 0.474, "the_bulk's_per_fOhm_m2": 0.478, "over_the_bulk's": 0.992, "quanta_with_the_chemical_potential_shifted_by_eV": {"-0.2": 15.4, "-0.1": 14.1, "+0.1": 12.5, "+0.2": 11.7}, "conductivity_over_the_bulk's_if_all_states_had_one_lifetime": 1.04}, "[110]": {"in_quanta_of_2e2_over_h_per_nm_of_width": 13.4, "per_area_of_the_cross_section_per_fOhm_m2": 0.48, "the_bulk's_per_fOhm_m2": 0.501, "over_the_bulk's": 0.958, "quanta_with_the_chemical_potential_shifted_by_eV": {"-0.2": 15.9, "-0.1": 14.5, "+0.1": 12.5, "+0.2": 11.5}, "conductivity_over_the_bulk's_if_all_states_had_one_lifetime": 1.04}}, "density_of_states_at_the_chemical_potential_per_eV_and_atom_of_the_conductor": 0.231, "the_bulk's_density_of_states": 0.265, "work_function_eV": 3.23, "excess_energy_eV_per_atom": 0.095, "excess_energy_per_nominal_surface_J_m2": 1.18}, "PBEsol+SOC": {"lengths_scaled_by": 0.9988, "ballistic_conductance_along": {"[010]": {"in_quanta_of_2e2_over_h_per_nm_of_width": 13.4, "per_area_of_the_cross_section_per_fOhm_m2": 0.487, "the_bulk's_per_fOhm_m2": 0.491, "over_the_bulk's": 0.992, "quanta_with_the_chemical_potential_shifted_by_eV": {"-0.2": 15.9, "-0.1": 14.4, "+0.1": 12.7, "+0.2": 11.9}, "conductivity_over_the_bulk's_if_all_states_had_one_lifetime": 1.06}, "[110]": {"in_quanta_of_2e2_over_h_per_nm_of_width": 13.5, "per_area_of_the_cross_section_per_fOhm_m2": 0.491, "the_bulk's_per_fOhm_m2": 0.51, "over_the_bulk's": 0.961, "quanta_with_the_chemical_potential_shifted_by_eV": {"-0.2": 16.3, "-0.1": 14.7, "+0.1": 12.6, "+0.2": 11.6}, "conductivity_over_the_bulk's_if_all_states_had_one_lifetime": 1.06}}, "density_of_states_at_the_chemical_potential_per_eV_and_atom_of_the_conductor": 0.222, "the_bulk's_density_of_states": 0.257}}, "agreement_on_the_conductance_per_area": {"[010]": {"range_across_methods_as_percent_of_their_mean": 3, "it_is": "within 3% of the bulk's in at least one method"}, "[110]": {"range_across_methods_as_percent_of_their_mean": 3, "it_is": "below the bulk's in every method"}}, "inside_the_film": {"about": "In r²SCAN. The shares of the conductance along [010] weigh each state by its projections on the atoms' spheres, which favour d orbitals.", "layers": 15, "spacings_of_the_top_layers_in_the_bulk_and_here_A": [[1.26, 1.159], [1.51, 1.558], [1.51, 1.486]], "percent_of_the_conductance_by_layer_from_the_top": [["Al", 1.2], ["Ru", 15.9], ["Al", 0.7], ["Ru", 12.9], ["Al", 1.7], ["Al", 1.3], ["Ru", 16.0], ["Al", 0.8], ["Ru", 16.0], ["Al", 1.3], ["Al", 1.7], ["Ru", 12.9], ["Al", 0.7], ["Ru", 15.9], ["Al", 1.2]]}, "structure_in_r²SCAN": {"repeat_A": [[3.076, 0.0, 0.0], [0.0, 3.076, 0.0]], "currents'_directions": {"[010]": [1.0, 0.0, 0.0], "[110]": [0.707, -0.707, 0.0]}, "atoms_A": [["Al", 0.0, 0.0, 7.585], ["Ru", 1.538, 1.538, 8.744], ["Al", 0.0, 0.0, 10.302], ["Ru", 1.538, 1.538, 11.788], ["Al", 0.0, 0.0, 13.052], ["Al", 1.538, 1.538, 14.632], ["Ru", 0.0, 0.0, 15.891], ["Al", 1.538, 1.538, 17.4], ["Ru", 0.0, 0.0, 18.909], ["Al", 1.538, 1.538, 20.168], ["Al", 0.0, 0.0, 21.748], ["Ru", 1.538, 1.538, 23.012], ["Al", 0.0, 0.0, 24.498], ["Ru", 1.538, 1.538, 26.056], ["Al", 0.0, 0.0, 27.215]]}, "run_times": ["r²SCAN relaxation of a bulk crystal, in VASP, 2 runs (5 atoms): 352 to 888 s each on 16 vCPUs (Intel Xeon).", "r²SCAN bands of a bulk crystal, in VASP (5 atoms): 6,323 s on 32 vCPUs (AMD EPYC).", "PBEsol relaxation of a bulk crystal, in VASP, 2 runs (5 atoms): 86 to 304 s each on 16 vCPUs (AMD EPYC, Intel Xeon).", "PBEsol bands of a bulk crystal, in VASP (5 atoms): 2,374 s on 32 vCPUs (AMD EPYC).", "RPBE relaxation of a bulk crystal, in VASP, 2 runs (5 atoms): 254 to 398 s each on 16 vCPUs (AMD EPYC).", "RPBE bands of a bulk crystal, in VASP (5 atoms): 2,535 s on 32 vCPUs (AMD EPYC).", "PBEsol bands with spin–orbit coupling of a bulk crystal, in VASP (5 atoms): 25,404 s on 32 vCPUs (AMD EPYC).", "PBEsol relaxation of a film, in VASP, 2 runs (15 atoms): 410 to 777 s each on 16 vCPUs (AMD EPYC, Intel Xeon).", "r²SCAN relaxation of a film, in VASP (15 atoms): 681 s on 16 vCPUs (AMD EPYC).", "r²SCAN single point of a film, in VASP, 2 runs (15 atoms): 493 to 882 s each on 16 vCPUs (AMD EPYC).", "r²SCAN bands of a film, in VASP (15 atoms): 3,470 s on 16 vCPUs (AMD EPYC).", "r²SCAN single point of a bulk crystal, in VASP (5 atoms): 637 s on 16 vCPUs (AMD EPYC).", "PBEsol bands of a film, in VASP (15 atoms): 1,133 s on 16 vCPUs (AMD EPYC).", "PBEsol single point of a bulk crystal, in VASP (5 atoms): 157 s on 16 vCPUs (AMD EPYC).", "RPBE bands of a film, in VASP (15 atoms): 1,709 s on 16 vCPUs (Intel Xeon).", "RPBE single point of a bulk crystal, in VASP (5 atoms): 261 s on 16 vCPUs (Intel Xeon).", "PBEsol bands with spin–orbit coupling of a film, in VASP (15 atoms): 4,938 s on 16 vCPUs (AMD EPYC)."]}